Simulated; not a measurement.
{"formula": "SmMgIn", "space_group": "P-62m", "property": "Seebeck coefficient against doping and temperature", "of": {"carriers": "electrons"}, "method": {"name": "Boltzmann equation at a constant relaxation time, on HSE06's bands without spin–orbit coupling, as our own script fitted them to its levels and r²SCAN's", "program": "Our DFT code and BoltzTraP2 26.3.1", "known_error": "In our tests on five undoped semimetals at 300 K, it had the wrong sign in two, and missed the measured coefficients by 8 to 79 μV/K, while it gave another, Fe₂VAl, a false gap of about 1 eV. In later tests with our DFT code on ScAs and WSi₂, whose bands overlap by over 1 eV, it had the right signs, and missed their small coefficients by up to 7 μV/K. Our only test on a doped crystal whose bands overlap by over 0.1 eV in r²SCAN was Cu₃SbSe₄, which is really a semiconductor, and there it missed measured coefficients by up to 370 μV/K. Those tests were with spin–orbit coupling."}, "notes": ["BoltzTraP2 interpolated the bands from 614 k-points that symmetry leaves distinct, and misses further points near the edges by about 2 meV.", "Each mass is that of one parabolic band with as many electrons and the same conductivity or Seebeck coefficient. Those are of the electrons alone, and count the undoped crystal's own among them.", "The values without an axis are for grains of all orientations side by side.", "While one sign of carrier conducts, the coefficient depends on how the relaxation time changes with energy, and not on its length. The second set of values has scattering in proportion to the density of states, which in doped crystals missed measurements by more, nearly always falling short, and sometimes had the wrong sign. Among undoped semimetals it had the measured sign in CoSi, NbP, NbAs, TaAs and ScAs, but on r²SCAN's bands not in Fe₂VAl.", "Doping only moves the Fermi level in the static crystal's bands, which is crude at 10²¹ per cm³. Phonon drag and polarons are left out, and whether the crystal can be so doped or so heated isn't calculated.", "The remaining notes are on the crystal's structure and ground state.", "Sm is calculated as trivalent, with its 4f electrons held in the core, so their moment and levels are left out. Its PAW file is pslibrary's, regenerated with an added f projector that was set by agreement with VASP."], "caution": "Some of these results are doubtful; see the notes after them.", "values": {"net_doping_per_cm3": [1e+18, 1e+19, 1e+20, 1e+21], "seebeck_coefficient_microvolt_per_K": {"300 K": [-11, -11, -10, -15], "600 K": [-18, -18, -19, -29], "900 K": [-21, -21, -24, -40]}, "seebeck_coefficient_with_scattering_by_density_of_states_microvolt_per_K": {"300 K": [8, 8, 8, 25], "600 K": [11, 11, 13, 35], "900 K": [11, 11, 14, 37]}, "seebeck_coefficient_by_axis_microvolt_per_K": {"a": {"300 K": [3, 3, 5, -37], "600 K": [3, 3, 1, -61], "900 K": [-6, -6, -11, -69]}, "c": {"300 K": [-19, -19, -19, -6], "600 K": [-31, -31, -30, -12], "900 K": [-30, -31, -32, -22]}}, "conductivity_over_relaxation_time_1e18_per_ohm_m_s": {"300 K": [52, 52, 54, 66], "600 K": [52, 52, 53, 67], "900 K": [53, 53, 54, 67]}, "conductivity_over_relaxation_time_by_axis_1e18_per_ohm_m_s": {"a": {"300 K": [29, 29, 29, 28], "600 K": [29, 29, 29, 34], "900 K": [31, 31, 31, 38]}, "c": {"300 K": [98, 98, 100, 140], "600 K": [97, 97, 100, 130], "900 K": [97, 97, 100, 130]}}, "undoped_seebeck_coefficient_microvolt_per_K": {"300 K": -11, "600 K": -18, "900 K": -21}, "undoped_seebeck_coefficient_with_scattering_by_density_of_states_microvolt_per_K": {"300 K": 8, "600 K": 11, "900 K": 11}, "undoped_seebeck_coefficient_by_axis_microvolt_per_K": {"a": {"300 K": 3, "600 K": 3, "900 K": -5}, "c": {"300 K": -19, "600 K": -31, "900 K": -30}}, "undoped_conductivity_over_relaxation_time_1e18_per_ohm_m_s": {"300 K": 52, "600 K": 52, "900 K": 53}, "undoped_conductivity_over_relaxation_time_by_axis_1e18_per_ohm_m_s": {"a": {"300 K": 29, "600 K": 29, "900 K": 31}, "c": {"300 K": 97, "600 K": 97, "900 K": 97}}, "undoped_carriers_of_each_sign_per_cm3": {"300 K": 2.5e+20, "600 K": 2.8e+20, "900 K": 3.5e+20}, "fermi_level_above_the_conduction_band_bottom_eV": {"300 K": [0.2, 0.2, 0.22, 0.39], "600 K": [0.19, 0.19, 0.21, 0.37], "900 K": [0.18, 0.18, 0.2, 0.35]}, "conductivity_mass_in_electron_masses": {"300 K": [0.24, 0.24, 0.27, 0.54], "600 K": [0.28, 0.29, 0.31, 0.56], "900 K": [0.36, 0.36, 0.38, 0.6]}, "seebeck_mass_in_electron_masses": {"300 K": [0.5, 0.5, 0.51, 0.88], "600 K": [0.55, 0.55, 0.57, 0.89], "900 K": [0.65, 0.65, 0.67, 0.93]}, "highest_power_factor_over_relaxation_time_1e10_W_per_m_K2_s": {"300 K": 1.5, "600 K": 5.4, "900 K": 10}, "doping_at_that_power_factor_per_cm3": {"300 K": 1e+21, "600 K": 1e+21, "900 K": 1e+21}, "seebeck_coefficient_at_that_power_factor_microvolt_per_K": {"300 K": -15, "600 K": -29, "900 K": -40}, "overlap_of_these_bands_eV": 0.65}, "structure": {"cell": {"a": 7.62, "c": 4.721}, "sites": [["Sm", "3f", 0.4319, 0, 0], ["Mg", "3g", 0.7588, 0, 0.5], ["In", "1a", 0, 0, 0], ["In", "2d", "1/3", "2/3", 0.5]], "relaxed_in": "r²SCAN", "starting_structure": "a measured one from the Crystallography Open Database"}, "ground_state": {"method": "r²SCAN", "program": "our DFT code", "energy_above_hull_meV_per_atom": 0, "magnetic_order_without_4f_moments": "none"}, "notes_on_the_results": {"notes": ["The bands are r²SCAN's, corrected by a fit to HSE06's own levels at 52 k-points. Near the edges the fit misses a point that is left out of it by about 5 meV, on average.", "The bands have an overlap of 0.65 eV, against an overlap of 0.57 eV in r²SCAN. A narrow gap or an overlap can change much with the method, and these results with it. The 4f electrons of Sm are held in the core. That leaves out their moments, which would scatter the carriers, and their levels, which may lie in the gap and trap them.", "Within 0.3 eV of their bottom, the conduction bands have minima at a point near k = (0.2, 0.2, 0) (6 valleys). Here k is in the reciprocal axes of the conventional cell. Valleys with a barrier of under 15 meV between them count as one.", "These bands leave out spin–orbit coupling, which our DFT code can't give with the PAW files that we made to hold 4f in the core. It would change the coefficient wherever it splits or moves a band's edge. In VASP's r²SCAN, the bands have an overlap of 0.53 eV with it, and an overlap of 0.54 eV without.", "If the real crystal has a gap, even HSE06 may leave it too narrow or closed, since the structure was relaxed without one, which can move the bonds that set it.", "The undoped crystal's own electrons and holes change the coefficient by 10 μV/K or more up to 10²⁰ per cm³ at 300 K, up to 10²¹ at 600 K and up to 10²¹ at 900 K, and the second set's often at heavier doping and lower temperature too. Those values hang on the overlap, and on giving electrons and holes the same relaxation time.", "The undoped values hang on the overlap, and the coefficient above all on the assumption that electrons and holes have the same relaxation time. At 300, 600 and 900 K the two sets disagree even in its sign, so the bands alone don't settle it.", "The highest power factor is sought among the dopings of 10¹⁷ to 10²¹ per cm³ that give the coefficient the carriers' own sign, and leave the Fermi level within 0.5 eV of the overlap. At 300, 600 and 900 K it is still rising at one of those limits. At 300, 600 and 900 K its coefficient is under 100 μV/K in size, so the carriers' own conduction of heat would leave a poor thermoelectric.", "The remaining notes are on the crystal's structure and ground state.", "Learned potentials relaxed some other structures of this formula and put them higher, and DFT didn't calculate them, so one may still be lower."]}, "run_times": {"this_property": ["Our DFT code, r²SCAN single point with band energies, 4 runs (9 atoms, 324 k-points): from 33 s (bands at 9 k-points) to 52 s (bands at 41 k-points) on 4 vCPUs (Intel Xeon), summing to 2.6 min.", "Our DFT code, r²SCAN single point with band energies, 4 runs (9 atoms, 324 k-points): from 12 s (bands at 122 k-points) to 19 s (bands at 211 k-points) on 16 vCPUs (Intel Xeon), summing to 62 s.", "Gaussian-process model of a hybrid's correction to the bands, 3 runs: 2 to 3 s each on 4 vCPUs (AMD EPYC), summing to 8 s.", "Our DFT code, HSE06 single point with band energies, 2 runs (9 atoms, 45 k-points, light settings): 2.8 min (bands at 19 k-points) and 4.7 min (bands at 24 k-points) on 16 vCPUs (Intel Xeon).", "BoltzTraP2, band interpolation and Boltzmann transport (9 atoms, 12 bands, 614 irreducible k-points): 17 s on 4 vCPUs (AMD EPYC).", "BoltzTraP2, band interpolation and search for valleys (9 atoms, 12 bands, 614 irreducible k-points): 16 s on 4 vCPUs (AMD EPYC).", "Together these used 2.5 vCPU-hours."]}}